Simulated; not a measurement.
{"formula": "In3Ga", "space_group": "Imm2", "property": "relaxed structure and formation energy", "method": {"name": "r²SCAN", "program": "dft", "known_error": "On alloys and other crystals with few anions or none in our tests, it missed measured formation enthalpies by 0.05 eV per atom and volumes by 1.5% on average. Its competing phases and elements may have used any of our builds. Put on one zero, their energies agreed within 0.13 meV per atom in nine of ten, but about one magnetic run in fifty ended in another state."}, "notes": ["DFT took every step of the relaxation. No distortion of lower symmetry was looked for, except any that an order of spins or orbitals brings, so the crystal may be unstable against one.", "The hull is built from a list of measured and predicted phases of these elements, in the same method. Most of those were relaxed by a learned potential and then loosely by DFT, which in a few left the potential's cell as it was.", "The states at the Fermi level are averaged over about 0.1 eV.", "A label such as In1 counts that element's sites, in the structure's order.", "The formation energy is relative to tetragonal In and α-Ga."], "caution": "Some of these results are doubtful; see the notes after them.", "structure": {"cell": {"a": 3.385, "b": 10.252, "c": 5.684}, "sites": [["In", "2a", 0, 0, 0], ["In", "4d", 0, 0.2222, 0.3934], ["Ga", "2b", 0, 0.5, 0.0676]], "relaxed_in": "r²SCAN", "before_relaxation": {"source": "a calculated one from the Alexandria database", "space_group": "Imm2", "cell": {"a": 3.226, "b": 11.024, "c": 5.71}, "sites": [["In", "2a", 0, 0, 0], ["In", "4d", 0, 0.2336, 0.3825], ["Ga", "2b", 0, 0.5, 0.0219]]}}, "values": {"formation_energy_eV_per_atom": 0.072, "energy_above_hull_meV_per_atom": 86, "cohesive_energy_eV_per_atom": 2.44, "band_gap_eV": 0.0, "states_at_fermi_level_per_eV_per_atom": 0.44, "unenhanced_sommerfeld_coefficient_mJ_per_K2_per_mol_of_atoms": 1.03, "density_g_per_cm3": 6.97, "volume_Å3_per_atom": 24.65, "magnetic_order": "none", "dimensions_of_bonding": 3, "is_polar": true, "nearest_neighbours_Å": {"In–Ga": 2.98}, "neighbours": {"In1": "2 Ga at 2.98 Å and 8 In (2 at 3.19, 4 at 3.37 and 2 at 3.38 Å)", "In2": "3 Ga (2 at 3.01 and 1 at 3.40 Å) and 9 In at 3.19 to 3.38 Å [anticuboctahedron]", "Ga": "8 In (2 at 2.98, 4 at 3.01 and 2 at 3.40 Å) and 2 Ga at 3.38 Å"}, "lowest_mixture_of_other_formulas": [{"formula": "In", "space_group": "Cmce", "share_of_atoms": 0.75, "formation_energy_eV_per_atom": -0.019, "lies_below_the_elements_reference": true, "structure_is_by_analogy": true}, {"formula": "Ga", "share_of_atoms": 0.25}], "energy_above_that_mixture_meV_per_atom": 86, "lower_form_from_a_second_start": {"space_group": "Immm", "cell": {"a": 3.581, "b": 4.535, "c": 12.387}, "sites": [["In", "2a", 0, 0, 0], ["In", "4j", 0.5, 0, 0.3014], ["Ga", "2c", 0.5, 0.5, 0]]}}, "notes_on_the_results": {"notes": ["Started from a learned potential's guess instead, DFT relaxes the crystal into another form, with space group Immm and 25.15 Å³ per atom, which is 11 meV per atom lower.", "Neighbours in that form: In1 has 4 Ga at 2.89 Å and 6 In (4 at 3.35 and 2 at 3.58 Å). In2 has 2 Ga at 3.04 Å and 8 In (4 at 3.16, 2 at 3.35 and 2 at 3.58 Å). Ga has 8 In (4 at 2.89 and 4 at 3.04 Å) [cube]. The shortest Ga–Ga distance is 3.58 Å.", "The other values and the later notes are of the crystal, and not of that form.", "Another structure of this formula, one built by analogy with a form of TlIn₃, in space group P4/mmm, lies 11 meV per atom below the crystal. That structure has a formation energy of 0.060 eV per atom and 24.1 Å³ per atom, and is listed with 4 atoms in its primitive cell. On its own mesh of k-points, that structure's gap is zero in r²SCAN.", "No moments survive from a start with parallel spins."]}, "run_times": {"relaxation_and_ground_state": ["The learned potential PET-MAD, first guess at the structure, which DFT may not use (4 atoms): 22 s on 4 vCPUs (Intel Xeon).", "r²SCAN single point, 10 runs: from 7 s (4 atoms, 432 k-points, light settings) to 22 s (8 atoms, 216 k-points, spin-polarised, light settings) on 4 vCPUs (Intel Xeon), summing to 1.9 min.", "r²SCAN single point, 3 runs (8 atoms, spin-polarised, light settings): from 11 s (200 k-points) to 17 s (240 k-points) on 16 vCPUs (Intel Xeon), summing to 40 s.", "r²SCAN relaxation, 5 runs (4 atoms): from 14 s (432 k-points, 2 steps) to 96 s (432 k-points, 15 steps) on 4 vCPUs (Intel Xeon), summing to 4.0 min.", "r²SCAN relaxation, 2 runs (4 atoms): 45 s (2,304 k-points, 7 steps) and 2.0 min (2,560 k-points, 16 steps) on 16 vCPUs (Intel Xeon).", "r²SCAN single point with band energies (4 atoms, 480 k-points, bands at 372 k-points): 22 s on 4 vCPUs (Intel Xeon).", "Together these used 82 vCPU-minutes."]}}